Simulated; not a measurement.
{"formula": "Zr2Cu3", "space_group": "P4/nmm", "property": "optical response and colour of a metal", "method": {"name": "r²SCAN", "program": "dft", "known_error": "In our tests on 21 metals, its reflectance near 633 nm missed the measured one by 4 percentage points in the median, but by 19 to 28 in copper, TiN and AuAl₂, and in an earlier test by 38 in VN."}, "notes": ["The spectrum is that of independent particles, without local fields or spin–orbit coupling. The free electrons' damping isn't calculated, but taken as 0.1 eV. The transitions between bands are smeared by 0.1 eV, and their lifetimes, which would smooth peaks and dips, are left out.", "A reflectance is a flat surface's at normal incidence, and the colour is that of its mirror reflection in daylight. They and ε are means over polarisations. The film is free-standing and has that mean ε, and the sunlight is AM1.5G. The sphere is far smaller than the wavelength, and a value for a range is a mean over photon energy.", "r²SCAN puts the filled d bands of Cu too high, so any transitions from them begin too low, in a true metal by some tenths of an eV. These are the figures of the magnetic order that is given, and can change much with that order. The plasma energy and colour can be far off if the moments are false.", "The lowest plasmon is taken as the first energy at which ε₁ rises through zero with an ε₂ under 2, or under 5 if that zero is sharp. The strongest peak of energy loss can lie far higher. Over 8 eV ε₁ often grazes zero, so the plasmon can be many eV wide, and another zero could have counted. Its energy hasn't been tested against measurement."], "caution": "The crystal's structure or ground state is in some doubt; see the notes after the results.", "structure": {"origin_choice": 2, "cell": {"a": 3.298, "c": 14.816}, "sites": [["Zr", "2c", 0.25, 0.25, 0.0687], ["Zr", "2c", 0.25, 0.25, 0.6431], ["Cu", "2c", 0.25, 0.25, 0.2555], ["Cu", "2c", 0.25, 0.25, 0.4599], ["Cu", "2c", 0.25, 0.25, 0.8261]], "relaxed_in": "r²SCAN", "starting_structure": "a guess, made by putting other elements into another crystal's structure, and relaxing or resizing it with learned potentials"}, "values": {"unscreened_plasma_energy_of_free_electrons_eV": 3.32, "least_unscreened_plasma_energy_over_polarisations_eV": 2.15, "polarisation_of_plasmon_and_onset": "across c", "lowest_plasmon_eV": 14.21, "interband_onset_eV": null, "reflectance_percent": {"450 nm": 54, "550 nm": 55, "633 nm": 55, "650 nm": 55}, "permittivity_at_633_nm": {"ε1": 3.2, "ε2": 24}, "interband_ε2": {"0.5 eV": 41, "0.75 eV": 28, "1 eV": 30, "1.25 eV": 28, "1.5 eV": 27, "2 eV": 24, "3 eV": 14, "5 eV": 11}, "colour_CIELAB": {"L*": 79, "a*": -1, "b*": 2, "C*": 2}, "sunlight_absorbed_by_an_opaque_piece_percent": 44, "daylight_through_a_10_nm_film_percent": 19, "width_of_hyperbolic_range_eV": 0.0, "absorption_of_a_small_sphere_in_water_um2_per_um3": {"400 to 700 nm": 14, "700 to 1350 nm": 4.5}, "mean_interband_ε2_from_800_to_2500_nm": 30}, "ground_state": {"method": "r²SCAN", "program": "dft", "energy_above_hull_meV_per_atom": 59, "magnetic_order": "antiferromagnetic", "kind_of_order_is_decided_in_this_method": false}, "notes_on_the_results": {"notes": ["The free electrons' plasma energy is 3.32 eV (3.8 across c and 2.2 along c). The plasmon is given for light polarised across c, where the crystal conducts best. That polarisation's ε₁ first rises through zero at 0.82 eV, but with an ε₂ of 26 that is too damped to count as a plasmon. The lowest zero that is sharp, or has little loss, is the plasmon at 14.21 eV.", "For light polarised across c, the ε₂ of the transitions between bands is already over 1 at 0.3 eV, the lowest energy that is looked at, so no onset is given. A clear window, in which it stays under 1 just above the plasmon, is looked for only where the plasmon lies under 5 eV.", "At 633 nm, depending on the polarisation, it reflects 52% across c and 59% along c, a contrast of 7 points.", "The absorption of a small sphere of it in water has no strong, clear peak between 0.5 and 5 eV, but rises to 48 μm² per μm³ by 5 eV. The sphere's plasmon needs ε₁ near −3.5 and a small ε₂.", "From 2.21 eV to 3.43 eV, ε₁ is negative for one polarisation and positive for another, and that is the widest of several such stretches. But to count as hyperbolic it has to be larger in size than ε₂ in both, and no such range is 0.05 eV wide. Within that stretch it comes nearest at 3.24 eV, where ε is 2.3 + 14i across c and −2.5 + 10i along c.", "The remaining notes are on the crystal's structure and ground state.", "Learned potentials relaxed some other structures of this formula and put them higher, and DFT didn't calculate them, so one may still be lower.", "The magnetic order is undecided, since the lowest states are too close to rank with confidence. DFT often gives a metal weak moments that the real one lacks, so this one's may not be real."]}, "run_times": {"this_property": ["r²SCAN single point with independent-particle optics (10 atoms, 576 k-points, 288-point k-mesh for the optics, 151 bands, k·p interpolation between the k-points, spin-polarised): 82 s on 16 vCPUs (AMD EPYC)."]}}